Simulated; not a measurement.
{"formula": "TiAu2", "space_group": "I4/mmm", "property": "the formation energy and the cohesive energy", "method": {"name": "the RPA on formation and cohesion, starting from the crystal as relaxed in r²SCAN", "program": "VASP 6.6.1", "as_run": ["VASP calculated the energy by the RPA, with exact exchange, on r²SCAN's orbitals, for the structure that r²SCAN relaxed, and moved no atom."], "by_quantity": ["formation energy: RPA; from hcp Ti", "cohesive energy: RPA"], "in_general": "Exact exchange plus correlation in the random-phase approximation (RPA), on r²SCAN's orbitals, for the relaxed crystal, its elements and most free atoms, without vibrations. It takes metals and magnets. In our tests it missed 41 measured formation enthalpies by 0.05 eV per atom on average, and r²SCAN by 0.07. Twelve light insulators' cohesive energies were 0.1 to 0.4 eV per atom below the measurements in Goldzak et al. (2022). VASP gives the exchange and correlation energies. In a second check, our DFT code repeats them for the crystal and most elements, but no free atom. Our own scripts combine and extrapolate runs with several cutoffs, k-meshes, boxes and frozen cores.", "caveats": ["In our two tests on magnetic alloys the RPA was no surer than r²SCAN: both came within 0.02 eV per atom of CoPt's measured formation enthalpy, and bound FePt about 0.1 too strongly.", "The error is judged from the changes with the k-mesh and from tests against a second program. The cohesive energy's error also has an allowance for the free atoms, which is largest, and partly a guess, for an open d shell. Both errors leave out the RPA's own error.", "The RPA's orbitals, r²SCAN's and not PBEsol's, were chosen here partly because they matched measured energies and volumes slightly better, in tests that may have included this crystal."]}, "notes": ["VASP calculated the energy by the RPA, with exact exchange, on r²SCAN's orbitals, for the structure that r²SCAN relaxed, and moved no atom.", "In our two tests on magnetic alloys the RPA was no surer than r²SCAN: both came within 0.02 eV per atom of CoPt's measured formation enthalpy, and bound FePt about 0.1 too strongly.", "The error is judged from the changes with the k-mesh and from tests against a second program. The cohesive energy's error also has an allowance for the free atoms, which is largest, and partly a guess, for an open d shell. Both errors leave out the RPA's own error. The calculations went as far as 72 k-points for TiAu₂."], "values": {"formation_energy_by_the_RPA_in_eV_per_atom": "-0.44 (from hcp Ti)", "cohesive_energy_by_the_RPA_in_eV_per_atom": 4.16}, "structure": {"cell": {"a": 3.434, "c": 8.586}, "sites": [["Ti", "2a", 0, 0, 0], ["Au", "4e", 0, 0, 0.3356]], "relaxed_in": "r²SCAN", "starting_structure": "a calculated one from the Materials Project"}, "notes_on_the_results": {"notes": ["Formation energy by the RPA: −0.44 ± 0.04 eV per atom, from hcp Ti (space group P6_3/mmc) and fcc Au (space group Fm-3m), whose energies were found beforehand. Solid Ti and Au are as r²SCAN+rVV10 relaxed them.", "r²SCAN itself gives a formation energy of −0.484 eV per atom, from ω-Ti (space group P6/mmm, lower in r²SCAN than its usual form).", "Cohesive energy by the RPA: 4.16 ± 0.22 eV per atom, from free atoms, without zero-point motion. For comparison, it gives 4.6 ± 0.6 for hcp Ti and 3.29 for fcc Au, in eV per atom.", "r²SCAN itself gives a cohesive energy of 4.33 eV per atom.", "TiAu₂ was run with spin, in the magnetic order that it was relaxed in, and r²SCAN's orbitals give it up to 0.6 μB on an atom."], "on_the_method": {"uncertainty_of_the_calculation": {"formation energy": "0.04 eV per atom", "cohesive energy": "0.22 eV per atom"}}}, "run_times": {"this_calculation": ["Choice of k-meshes: 1 s on 4 vCPUs (AMD EPYC).", "VASP, r²SCAN ground state, 2 runs (6 atoms, spin-polarised): 38 s (16 k-points) and 28 min (3,888 k-points) on 16 vCPUs (AMD EPYC).", "VASP, RPA@r²SCAN total energy with its ground state (6 atoms, 16 k-points, 460 eV cutoff, all bands, 307 eV response cutoff, spin-polarised): 66 min on 32 vCPUs (Intel Xeon).", "VASP, RPA@r²SCAN total energy at reduced cutoffs with its ground state (6 atoms, 16 k-points, 380 eV cutoff, bands to 212 eV, 145 eV response cutoff, spin-polarised): 8.3 min on 16 vCPUs (Intel Xeon).", "VASP, RPA@r²SCAN total energy at reduced cutoffs with its ground state, 2 runs (6 atoms, 380 eV cutoff, bands to 212 eV, 145 eV response cutoff, spin-polarised): 18 min (32 k-points) and 64 min (72 k-points) on 32 vCPUs (AMD EPYC).", "Together these used 89 vCPU-hours."]}}